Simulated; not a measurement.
{"formula": "CoPd", "space_group": "Pmma", "property": "optical response and colour of a metal", "method": {"name": "r²SCAN", "program": "dft", "known_error": "In our tests on 21 metals, its reflectance near 633 nm missed the measured one by 4 percentage points in the median, but by 19 to 28 in copper, TiN and AuAl₂, and in an earlier test by 38 in VN."}, "notes": ["The spectrum is that of independent particles, without local fields or spin–orbit coupling. The free electrons' damping isn't calculated, but taken as 0.1 eV. The transitions between bands are smeared by 0.1 eV, and their lifetimes, which would smooth peaks and dips, are left out.", "A reflectance is a flat surface's at normal incidence, and the colour is that of its mirror reflection in daylight. They and ε are means over polarisations. The film is free-standing and has that mean ε, and the sunlight is AM1.5G. The sphere is far smaller than the wavelength, and a value for a range is a mean over photon energy.", "These are the figures of the magnetic order that is given, and can change much with that order. The plasma energy and colour can be far off if the moments are false.", "The lowest plasmon is taken as the first energy at which ε₁ rises through zero with an ε₂ under 2, or under 5 if that zero is sharp.", "The remaining notes are on the crystal's structure and ground state.", "r²SCAN puts the magnetic metals Cr, Fe and Co too low in energy beside many of their compounds, so one that has been made can seem unstable, most of all where that element is among its competing phases.", "r²SCAN can give a metal moments that are too large, or that the real one lacks, and can choose the wrong order."], "values": {"unscreened_plasma_energy_of_free_electrons_eV": 6.39, "least_unscreened_plasma_energy_over_polarisations_eV": 6.25, "polarisation_of_plasmon_and_onset": "none, as they are those of the mean ε", "lowest_plasmon_eV": null, "interband_onset_eV": null, "reflectance_percent": {"450 nm": 61, "550 nm": 64, "633 nm": 67, "650 nm": 66}, "permittivity_at_633_nm": {"ε1": -11, "ε2": 25}, "interband_ε2": {"0.5 eV": 45, "0.75 eV": 41, "1 eV": 44, "1.25 eV": 33, "1.5 eV": 28, "2 eV": 24, "3 eV": 13, "5 eV": 6.0}, "plasmonic_quality_−ε1/ε2_at_633_nm": 0.44, "colour_CIELAB": {"L*": 84, "a*": 1, "b*": 3, "C*": 3}, "sunlight_absorbed_by_an_opaque_piece_percent": 31, "daylight_through_a_10_nm_film_percent": 20, "width_of_hyperbolic_range_eV": 0.0, "absorption_of_a_small_sphere_in_water_um2_per_um3": {"400 to 700 nm": 14, "700 to 1350 nm": 3.9}, "mean_interband_ε2_from_800_to_2500_nm": 38}, "structure": {"cell": {"a": 4.269, "b": 2.648, "c": 4.648}, "sites": [["Co", "2e", 0.25, 0, 0.1557], ["Pd", "2f", 0.25, 0.5, 0.6732]], "relaxed_in": "r²SCAN", "starting_structure": "a calculated one from the Open Quantum Materials Database"}, "ground_state": {"method": "r²SCAN", "program": "dft", "energy_above_hull_meV_per_atom": 56, "magnetic_order": "ferromagnetic"}, "notes_on_the_results": {"notes": ["The free electrons' plasma energy is 6.39 eV (6.3 along a, 6.6 along b and 6.2 along c). The mean ε₁ first rises through zero at 8.12 eV, but with an ε₂ of 2.0 that is too damped to count as a plasmon. With such a loss a zero counts only if its width is under a fifth of its energy, and this one's width is 4.88 eV. The mean ε has no plasmon up to 24 eV. By axis, the lowest plasmons are: 7.86 eV along a, none under 8 eV along b and none under 8 eV along c.", "The mean ε₂ of the transitions between bands is already over 1 at 0.3 eV, the lowest energy that is looked at, so no onset is given.", "At 633 nm, depending on the polarisation, it reflects 67% along a, 68% along b and 65% along c, a contrast of 2 points by the unrounded values.", "The absorption of a small sphere of it in water has no strong, clear peak between 0.5 and 5 eV, but rises to 90 μm² per μm³ by 5 eV. The sphere's plasmon needs ε₁ near −3.5 and a small ε₂.", "From 7.87 eV to 8 eV, the highest that is looked at, ε₁ is negative for one polarisation and positive for another. But to count as hyperbolic it has to be larger in size than ε₂ in both, and no such range is 0.05 eV wide. Within that stretch it comes nearest at 7.99 eV, where ε is 0.17 + 2.1i along a, −0.33 + 1.9i along b and −0.18 + 2.0i along c."]}, "run_times": {"this_property": ["r²SCAN single point with independent-particle optics (4 atoms, 3,960 k-points, 38 empty bands, spin-polarised): 5.3 min on 16 vCPUs (AMD EPYC)."]}}